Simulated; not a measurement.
{"formula": "ScZrPd14", "space_group": "P4/mmm", "property": "plasma frequency and Fermi velocity", "method": {"name": "r²SCAN", "program": "The DFT code and BoltzTraP2 26.3.1", "known_error": "In our tests on 28 metals, its plasma frequencies missed the measured ones by 13% in the median and were mostly too high, most of all in the magnets Fe and FeSn, at 1.7 and 2.6 times the measured."}, "notes": ["BoltzTraP2 interpolated the bands from 3600 irreducible k-points. The sums over the Fermi surface are at 300 K, without spin–orbit coupling. The plasma frequency is Drude's, unscreened. All electrons are taken to have one mean free path λ, which isn't calculated. Correlations that make electrons heavier are left out."], "structure": {"cell": {"a": 5.59, "c": 7.898}, "sites": [["Sc", "1a", 0, 0, 0], ["Zr", "1c", 0.5, 0.5, 0], ["Pd", "1b", 0, 0, 0.5], ["Pd", "1d", 0.5, 0.5, 0.5], ["Pd", "2e", 0, 0.5, 0.5], ["Pd", "2f", 0, 0.5, 0], ["Pd", "8r", 0.2503, 0.2503, 0.2496]], "relaxed_in": "r²SCAN", "starting_structure": "a calculated one from the Alexandria database"}, "values": {"plasma_frequency_eV": 3.65, "rms_fermi_velocity_1e5_m_per_s": 3.01, "resistivity_times_mean_free_path_1e-16_ohm_m2": 13.9, "lowest_plasma_frequency_eV": 3.37, "highest_plasma_frequency_eV": 3.78, "resistivity_times_mean_free_path_along_best_axis_1e-16_ohm_m2": 13.4, "resistivity_times_mean_free_path_along_worst_axis_1e-16_ohm_m2": 14.9}, "ground_state": {"method": "r²SCAN", "program": "dft", "energy_above_hull_meV_per_atom": 29, "magnetic_order": "none"}, "notes_on_the_results": {"notes": ["The plasma frequency is 3.78 eV in the ab plane and 3.37 along c, with a root mean square of 3.65. On their own k-mesh, these sums have 0.87 states per eV and atom at the Fermi level.", "The resistivity times λ is 13.4 × 10⁻¹⁶ Ω m² in the ab plane and 14.9 along c, with a harmonic mean of 13.9."]}, "run_times": {"this_property": ["r²SCAN single point with band energies, 19 runs (16 atoms, 245 k-points): from 13 s (bands at 40 k-points) to 73 s (bands at 540 k-points) on 16 vCPUs, summing to 14 min.", "BoltzTraP2, band interpolation and Boltzmann transport, 5 runs (16 atoms, 14 bands): from 5 s (40 irreducible k-points) to 19 s (1,326 irreducible k-points) on 4 vCPUs (Intel Xeon), summing to 44 s.", "BoltzTraP2, band interpolation and Boltzmann transport (16 atoms, 14 bands, 3,600 irreducible k-points): 76 s on 32 vCPUs (AMD EPYC).", "Together these used 4.5 vCPU-hours."]}}